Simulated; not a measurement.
{"formula": "MgZrN2", "space_group": "I4_1/amd", "property": "surface energy and band edges", "of": {"face": "(0 0 1)", "termination": "N, with MgZr at 0.09 Å beneath it as cut"}, "method": {"name": "r²SCAN on a slab, with HSE06 for the band edges that are marked so", "program": "dft", "known_error": "In our tests on ten faces, ionisation energies were on average 0.4 eV off in HSE06 and 0.8 in r²SCAN, and up to 1.1 and 1.7 too low (MgO), and seven faces' affinities 0.3 and 0.4 eV off on average, and up to 0.9 and 1.2; the surface energy is untested."}, "notes": ["The band edges are the crystal's own, and leave out the face's states in the gap.", "The cut breaks 10.1 Mg–N (2.39 Å) and 10.1 Zr–N (2.21 Å) bonds per nm², for the two new faces together.", "The slab is bare and stoichiometric. A learned potential (PET-OMat) chose its cut and starting positions, from which r²SCAN relaxed it, with its middle held. A reconstruction may have been missed."], "values": {"surface_energy_J_per_m2": 1.3, "ionisation_energy_eV": 4.37, "electron_affinity_eV": 3.36, "ionisation_energy_hse06_eV": 4.77, "electron_affinity_hse06_eV": 3.17, "gap_at_face_eV": 0.68, "filled_surface_states_above_valence_top_eV": 0.33, "tensile_surface_stress_averaged_over_directions_N_per_m": 3.5, "outer_atoms_move_out_from_slab_middle_A": {"N": -0.01}}, "structure": {"origin_choice": 2, "cell": {"a": 4.457, "c": 9.209}, "sites": [["Mg", "4a", 0, 0.75, 0.125], ["Zr", "4b", 0, 0.25, 0.375], ["N", "8e", 0, 0.25, 0.1347]], "relaxed_in": "r²SCAN", "starting_structure": "a calculated one from the Materials Project", "slab": {"atoms": 40, "thickness_A": 23.0, "surface_cell": {"a": 4.46, "b": 4.46, "gamma": 90.0}}}, "ground_state": {"method": "r²SCAN", "program": "dft", "energy_above_hull_meV_per_atom": 0, "magnetic_order": "none"}, "notes_on_the_results": {"notes": ["The remaining notes are on the crystal's structure and ground state.", "At its size, the gap in r²SCAN is typically 20 to 40% too narrow, by our tests, and can be under half the real one."]}, "run_times": {"this_property": ["The learned potential PET-OMat, first guess at the structure, which DFT may not use (8 atoms): 7 s on 4 vCPUs (AMD EPYC).", "The learned potential PET-OMat, screening and relaxations of candidate slabs, 3 runs (at most 128 atoms): from 22 s (1 face) to 2.1 min (12 faces) on 16 vCPUs, summing to 3.1 min.", "r²SCAN relaxation in a fixed cell, 6 runs (cell with vacuum): from 7 s (24 atoms, 16 k-points, 6 steps) to 28 s (64 atoms, 8 k-points, 6 steps) on 16 vCPUs (AMD EPYC), summing to 1.7 min.", "r²SCAN single point, 9 runs: from 7 s (8 atoms, 150 k-points) to 28 s (24 atoms, 49 k-points, cell with vacuum) on 4 vCPUs, summing to 2.5 min.", "r²SCAN single point, 3 runs (cell with vacuum): from 10 s (40 atoms, 25 k-points) to 20 s (64 atoms, 15 k-points) on 16 vCPUs (AMD EPYC), summing to 46 s.", "r²SCAN single point with band energies, 3 runs (cell with vacuum): from 25 s (40 atoms, 49 k-points, bands at 39 k-points) to 37 s (64 atoms, 15 k-points, bands at 21 k-points) on 16 vCPUs (AMD EPYC), summing to 90 s.", "r²SCAN single point with band energies, 2 runs (8 atoms, bands at 1 k-point): 4 s (75 k-points) and 8 s (147 k-points) on 4 vCPUs.", "HSE06 single point (8 atoms, 147 k-points): 7 s on 16 vCPUs (AMD EPYC).", "HSE06 single point, 3 runs (cell with vacuum): from 45 s (24 atoms, 9 k-points) to 2.5 min (40 atoms, 6 k-points) on 16 vCPUs (AMD EPYC), summing to 4.9 min.", "Together these used 3.4 vCPU-hours.", "These runs were for 3 cuts of its faces together."]}}